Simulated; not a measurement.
{"step": "MoNI3* + H* → MoNI2* + HI*", "face": "β-Mo₂N(001)", "about": "Part of a network of reactions for the thermal atomic layer deposition of Mo2N on itself. The slab was cut from the crystal at rev-vdW-DF2's lattice (a = 4.244, c = 7.987 Å), and is 10.3 Å thick, with its lowest 67% of atoms held and Mo and N outermost. In rev-vdW-DF2 it had the lowest surface energy of 12 endings with the film's own formula, of 8 low-index faces that aren't polar, each in its smallest cell. In rev-vdW-DF2's tests of this slab with Cl, CO and an adatom, a finer k-mesh than the energies' moved an energy of adsorption by up to 0.03 eV (1.3%), a wider cell (where the site was the same) by 0.01 eV (0.4%), and more held layers by 0.01 eV (0.6%), where the percentages are of those energies' mean size. In rev-vdW-DF2 3.5% of the bulk crystal's phonon modes are imaginary, down to 125i cm⁻¹, so it may distort, though this slab didn't. By that functional's static energies this ending would take up more N wherever the film is stable, so a lone fragment here binds to a face that would probably be partly covered. Vibrations are taken on a rigid slab, so by the reduced mass the stretch of a bond to one of its N, other than H's, can be a quarter or more too low. The film is taken to be this form of the crystal, though it may grow in another, or be amorphous.", "method": "Plane-wave PAW DFT in our DFT code. rev-vdW-DF2 made the structures and vibrations, from starts that learned potentials proposed, and r²SCAN+rVV10, optB88-vdW and RPBE are single points on those structures. optB88-vdW is close kin to rev-vdW-DF2, so their agreement shows little, and RPBE has no dispersion, so it binds large fragments too weakly. A star marks what is adsorbed. Each fragment is alone in its cell on a clean face, where a film that grows is crowded and rough. Energies are electronic, with no zero-point energy unless they say so. The slab is Mo72N36, with its lowest 72 atoms held, in a cell of 1.08 nm² by 25 Å, with a dipole correction. Its k-mesh is 2×2 shifted for structures and 3×3 shifted for energies, which are extrapolated from a Gaussian smearing of 0.2 eV. Each energy had a search for lower electronic states. rev-vdW-DF2's also tested for a magnet, and the other methods have spin only where it found one. Wavenumbers are with the slab held still, so by the reduced mass the stretch of a bond to one of its atoms is too low, by up to about half where that atom is much the lighter. Reactants and products are each at their lowest found, and apart, from runs that aren't among those timed here. Atoms count as bonded within 1.22 times the sum of their covalent radii plus 0.1 Å, and hollows of different stacking aren't told apart.", "search": "The learned potential PET-MAD began 36 scans and 80 guesses with the bonds half made, and refined the lowest. A second search began from a low pose of MoNI3* that DFT had relaxed. DFT tried 1 of the lowest paths, and a lower one may exist. Moves between sites and conformers are taken to be faster than the step. One calculator jumped between all these structures, which is the likely cause of any warning on its trajectory's energy.", "known_errors": ["Against 15 barriers of small molecules on Ru, Rh, Ir and NiAl, derived from measurements (three are those of functionals that match molecular beams, one of them RPBE), the mean absolute error was 0.41 eV (46% of the mean size) in rev-vdW-DF2, 0.50 (55%) in r²SCAN+rVV10, 0.35 (39%) in optB88-vdW and 0.16 (18%) in RPBE. On average rev-vdW-DF2 put the 7 from the gas 0.56 eV (77%) too low, the 5 splittings on the surface 0.29 eV (31%) too low and the 3 recombinations 0.28 eV (22%) too high. In rev-vdW-DF2, 29 differences between them of over 0.2 eV (0.87 on average) were 58% off, and 86% had the right sign. So rev-vdW-DF2 missed our pass mark (0.2 eV and 25%, with differences under 50% off and 85% right in sign). RPBE met it. Trends between faces are barely tested. No measured case had a halogen, a precursor or a large ligand, or was on Mo or a silicide.", "In all 26 whole reactions that were checked against tabulated enthalpies (of metal halides, carbonyls and RuO₄), all four methods put the way from the gaseous precursor to the film too far uphill, by a mean 1.6 to 1.9 eV a molecule (47% to 57% of the mean size). Their spread doesn't show this error, and how it's shared among the steps is unknown.", "A random 162 steps were searched again on PET-MAD alone, about three times as hard and from another seed. In rev-vdW-DF2 its top was over 0.1 eV lower (about 14% of a typical barrier) in 24, and that much higher in 11. Only 10 of the lower ones were converged saddles that lead to the products, and those were at most 0.5 eV lower.", "As a test of the program alone, VASP made r²SCAN+rVV10 single points on the same structures for 1099 steps of smaller fragments without spin. Its barriers differed from our DFT code's by a mean 0.004 eV (0.6% of their mean size), and by at most 0.03."], "outcome": "On the lowest proposed path DFT couldn't converge this step's saddle, so the barrier is only an estimate, which may be too high or too low. The top is no stationary point: DFT relaxed it with its reacting coordinates held where PET-MAD's path was highest, and with springs on any other bond within the adsorbate that was about to part. ", "reaction_energy_eV": {"rev-vdW-DF2": 1.9, "r²SCAN+rVV10": 2.03, "optB88-vdW": 1.89, "RPBE": 1.74, "range": "0.29 eV, 15% of their mean size (0.14 eV without RPBE)", "signs": "agree"}, "in_rev-vdW-DF2": {"apart": {"MoNI3*": "Mo to 3 Mo; I to 2 Mo; I to 1 Mo; I to 4 Mo; N to 2 Mo", "H*": "H to 4 Mo", "MoNI2*": "Mo to 4 Mo; I to 2 Mo (×2); N to 2 Mo", "HI*": "I to 2 Mo"}, "at_the_top": {"bonds_to_the_slab_Å": {"Mo1–Mo(s)": [2.41, 2.9, 3.19], "I2–Mo(s)": [2.98, 3.18], "I3–Mo(s)": [2.91], "I4–Mo(s)": [2.94], "N5–Mo(s)": [1.94, 2.25], "H6–Mo(s)": [2.09, 2.17]}, "own_bonds_Å": {"Mo1–I2": 2.86, "Mo1–I3": 2.74, "Mo1–N5": 1.81, "I4–H6": 1.72}, "bader_charge_e": -1.41, "bader_charges_e": {"Mo1": 0.86, "I2": -0.42, "I3": -0.41, "I4": -0.16, "N5": -1.1, "H6": -0.17}, "work_function_eV": {"clean": 4.15, "with_it": 4.29}, "d_band_centre_of_the_bonded_atoms_when_clean_eV": -0.29, "largest_move_of_a_slab_atom_Å": 0.32, "wavenumbers_cm-1": "398i 199i 36 38 47 55 68 71 93 113 116 139 180 207 295 371 774 1307", "structure_Å": "Mo1 0.00 0.00 1.86; I2 1.84 -2.11 2.41; I3 -1.66 2.05 2.61; I4 -3.34 -3.23 2.56; N5 1.29 1.06 1.14; H6 -2.57 -2.93 1.06; Mo(s) -0.94 -0.74 -0.23; Mo(s) -0.99 2.21 -0.22; Mo(s) 1.98 -0.63 -0.17; Mo(s) 2.01 -3.70 -0.33; Mo(s) -3.97 -3.74 -0.27; Mo(s) 2.00 2.20 -0.26; Mo(s) -1.08 -3.76 -0.28"}}, "doubts": ["Some of these results are doubtful; see the notes after them."], "notes_on_the_results": {"doubts": ["MoNI3* had the program's warning on its electronic state: density in vacuum.", "The top had the program's warning on its electronic state: density in vacuum."]}, "run_times": ["a search for a fragment's poses with the learned potential PET-MAD (113 atoms): 807 s on 16 vCPUs (AMD EPYC).", "a search for a step's saddles with the learned potential PET-MAD, 2 runs (114 atoms): 1,447 to 3,358 s each on 16 vCPUs (AMD EPYC, Intel Xeon).", "rev-vdW-DF2 search for a saddle and its ends in our DFT code, with the learned potential PET-MAD choosing the steps, 2 runs (114 atoms): 961 to 1,083 s each on 16 vCPUs (AMD EPYC).", "rev-vdW-DF2 relaxation of a slab in our DFT code (108 atoms): 56 s on 16 vCPUs (AMD EPYC).", "rev-vdW-DF2 single point on a slab in our DFT code, with a search for lower electronic states, 3 runs (108 to 114 atoms): 35 to 636 s each on 16 vCPUs (AMD EPYC, Intel Xeon).", "r²SCAN+rVV10 single point on a slab in our DFT code, with a search for lower electronic states, 2 runs (108 to 114 atoms): 332 to 365 s each on 16 vCPUs (Intel Xeon).", "optB88-vdW single point on a slab in our DFT code, with a search for lower electronic states, 2 runs (108 to 114 atoms): 126 to 247 s each on 16 vCPUs (Intel Xeon).", "RPBE single point on a slab in our DFT code, with a search for lower electronic states, 2 runs (108 to 114 atoms): 57 to 180 s each on 16 vCPUs (AMD EPYC, Intel Xeon).", "rev-vdW-DF2 force constants of an adsorbate by finite differences in our DFT code (114 atoms): 913 s on 16 vCPUs (AMD EPYC)."]}